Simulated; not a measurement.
{"formula": "Mg3ZnO4", "space_group": "Cm", "property": "effective masses", "method": {"name": "r²SCAN without spin–orbit coupling or phonons, as the bare bands' conductivity masses, averaged over each edge's carriers at 300 K", "program": "The DFT code and BoltzTraP2 26.3.1", "known_error": "In our tests against HSE06 with spin–orbit coupling, r²SCAN's mean masses were 8% off for the electrons of 12 semiconductors and 13% off for the holes of nine, which were mostly too light."}, "notes": ["A carrier's mass is the harmonic mean over directions.", "The distance to the next band is the least at one k-point, among the states within 0.1 eV of the edge.", "The remaining notes are on the crystal's structure and ground state.", "The gap in r²SCAN is typically 20 to 30% too narrow, by our tests."], "caution": "The crystal's structure or ground state is in some doubt; see the notes after the results.", "values": {"electron_mass_mₑ": 0.34, "electron_masses_by_direction_mₑ": {"along b": 0.33, "along a": 0.34, "normal to the ab plane": 0.35}, "electron_density_of_states_mass_mₑ": 0.33, "effective_density_of_conduction_states_at_300_K_per_cm3": 4.8e+18, "conduction_bottom_at": "Γ", "distance_to_the_next_conduction_band_eV": 4.07, "hole_mass_mₑ": 2.8, "hole_masses_by_direction_mₑ": {"along b": 1.6, "at 11° from the normal to the bc plane": 3.1, "at 11° from c": 7.4}, "hole_density_of_states_mass_mₑ": 5.0, "effective_density_of_valence_states_at_300_K_per_cm3": 2.8e+20, "valence_top_at": "Γ", "distance_to_the_next_valence_band_eV": 0.0}, "structure": {"cell": {"a": 11.656, "b": 3.274, "c": 5.655, "beta": 119}, "sites": [["Mg", "2a", 0, 0, 0], ["Mg", "2a", 0.2488, 0, 0.915], ["Mg", "2a", 0.498, 0, 0.5028], ["Zn", "2a", 0.7461, 0, 0.4172], ["O", "2a", 0.0554, 0, 0.723], ["O", "2a", 0.3032, 0, 0.3046], ["O", "2a", 0.5503, 0, 0.2197], ["O", "2a", 0.8053, 0, 0.8086]], "relaxed_in": "r²SCAN", "starting_structure": "an ordered model of a disordered alloy, made by putting other elements into a structure from the Materials Project or the Crystallography Open Database and relaxing it with the learned potential PET-OMat"}, "ground_state": {"method": "r²SCAN", "program": "dft", "energy_above_hull_meV_per_atom": 82, "magnetic_order": "none"}, "notes_on_the_results": {"notes": ["The remaining notes are on the crystal's structure and ground state.", "Another structure of this formula, one from the Materials Project in space group Pm-3m, lies 60 meV per atom below the crystal."]}, "run_times": {"this_property": ["r²SCAN single point with band energies, 3 runs (8 atoms, 96 k-points): from 8 s (bands at 256 k-points) to 18 s (bands at 146 k-points) on 4 vCPUs (AMD EPYC), summing to 35 s.", "r²SCAN single point with band energies, 2 runs (8 atoms, 96 k-points, bands at 320 k-points): 7 s each on 16 vCPUs (AMD EPYC).", "BoltzTraP2, band interpolation and Boltzmann transport (8 atoms, 4 bands, 660 irreducible k-points): 11 s on 4 vCPUs (AMD EPYC).", "Together these used 6.8 vCPU-minutes."]}}